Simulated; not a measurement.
{"formula": "In2Se3", "space_group": "Cc", "property": "point defect", "of": {"defect": "F on Se's site", "site": ["Se", "4a", 0.1249, 0.4243, 0.3517]}, "method": {"name": "HSE06 supercell at one k-point, with the atoms held where r²SCAN+rVV10 left them after a search in PBEsol, and corrected for its size", "program": "VASP 6.6.1, with our DFT code for the band gap and the permittivities, and pydefect 0.10.1 for the correction"}, "notes": ["Charges from +1 to −1 were calculated, in a supercell of 50 atoms whose images lie 11.6 Å apart. There, at one mean-value k-point, away from Γ, VASP relaxed 13 defect structures with PBEsol, and then, with r²SCAN+rVV10, the best at each charge that the defect held. A relaxation stops, often at its first step in the second functional, once it is predicted to gain under 4 meV more in the first or 8 meV in the second, and that gain is counted. One that runs out of steps may have up to 50 meV left. The size correction (after Kumagai and Oba) uses a static permittivity of 9.7 to 13.5 by axis. Of three sites it is on the one that is lowest at a charge of +1, by 0.66 and 0.72 eV in PBEsol. Its other charges were started only there, and on another site its levels may differ.", "Only the nearest neighbours are listed, so longer bonds may be left out."], "caution": "Some of these results are doubtful; see the notes after them.", "structure": {"cell": {"a": 7.093, "b": 12.275, "c": 7.077, "beta": 109.23}, "sites": [["In", "4a", 0, 0.0847, 0], ["In", "4a", 0.0281, 0.2558, 0.5036], ["Se", "4a", 0.1249, 0.4243, 0.3517], ["Se", "4a", 0.138, 0.2669, 0.8956], ["Se", "4a", 0.1781, 0.0801, 0.3912]], "relaxed_in": "r²SCAN+rVV10", "starting_structure": "a calculated one from the Alexandria database"}, "values": {"host_band_gap_eV": 1.48, "stable_charges": [1, -1], "further_charges_may_be_stable": true, "transition_levels": [{"charges": "+1/-1", "above_valence_band_eV": 1.44, "below_conduction_band_eV": 0.05}]}, "ground_state": {"method": "r²SCAN+rVV10", "program": "our DFT code", "energy_above_hull_meV_per_atom": 9, "magnetic_order": "none"}, "repeats": [{"of": "the study of a defect in HSE06", "report": ["Our DFT code repeated one HSE06 run for each charge that counts, on the structure that was picked from VASP's runs, with its own PAW files. Counting from the valence-band top, it has (+1/−1) at 1.43 eV (1.44 eV). VASP's values are in brackets. The gap, the step from the supercell's k-point to the true valence-band top and the permittivity weren't repeated. Our DFT code's orbitals weren't examined, so VASP's runs decide which states count."], "run_times": {"this_calculation": ["Our DFT code, HSE06 single point, 4 runs (50 atoms, 1 k-point): from 86 s (charged cell) to 3.6 min (spin-polarised) on 16 vCPUs (Intel Xeon), summing to 9.4 min.", "pydefect, finite-size charge corrections, 2 runs: 2 s each on 4 vCPUs (Intel Xeon).", "Our DFT code, r²SCAN+rVV10 single point with band energies (10 atoms, 4×4×4 k-mesh, bands at 26 k-points): 40 s on 4 vCPUs (Intel Xeon).", "Together these used 2.6 vCPU-hours."]}}], "notes_on_the_results": {"notes": ["VASP then ran HSE06 on four of the defect's structures and on the perfect cell, with the atoms held. Those are the states that were stable in r²SCAN or might become so, and the hybrid hasn't tested any other charge. The valence-band top is the perfect cell's highest level, moved by r²SCAN's step from its k-point to the true top, and the gap of 1.5 eV is HSE06's by our DFT code.", "As the Fermi level rises through the gap, the defect's charge goes from +1 to −1. (+1/−1) lies 1.44 eV above the valence-band top and 0.05 eV below the conduction-band bottom. It takes more than one electron at once, but there the charge 0 lies 0.03 eV higher by a hydrogen-like estimate, so near that a negative U isn't shown.", "Counting from the valence-band top, the study from r²SCAN+rVV10's energies, in the same gap, has (+1/0) at 1.27 eV; (0/−1) at 1.38 eV. That study's energy at a charge of 0 isn't plain r²SCAN's, whose self-interaction tends to spread a carrier. The trapped electron's energy is taken from its orbital, as calculated in the same structure without that carrier. Not all of that study's levels are settled.", "At a charge of +1, it has 2 In at 2.15 Å, where Se had 2 In at 2.52 Å, and lies 1.1 Å off the site. At a charge of −1, it has 2 In at 2.04 to 2.38 Å, where Se had 2 In at 2.52 Å, and lies 1.0 Å off the site, and one In atom has moved 1.1 Å towards the defect's site.", "A charge of 0 came out stable in r²SCAN, and here its energy is only an estimate, so the level that skips it may be false.", "The level (+1/−1) lies so near the conduction-band bottom that the charge −1 may not be stable.", "The remaining notes are on the crystal's structure and ground state.", "The crystal lies 9 meV per atom above another structure of this formula, one built by analogy with a form of In₂S₃, in space group I4_1/amd.", "At its size, the gap in r²SCAN+rVV10 is typically 20 to 40% too narrow, by our tests, and can be under half the real one."], "on_the_method": {"known_error": "Twenty donors' levels were 0.13 eV from measured ones on average, but the eight deeper than 0.1 eV were 0.3 off and the worst 1.2."}}, "run_times": {"this_property": ["Our DFT code, r²SCAN single point, 2 runs (10 atoms): 14 s (36 k-points) and 36 s (135 k-points) on 4 vCPUs (AMD EPYC).", "Our DFT code, r²SCAN single point with band energies, 2 runs (10 atoms, 36 k-points): 15 s (bands at 5 k-points) and 38 s (bands at 64 k-points) on 4 vCPUs (AMD EPYC).", "Our DFT code, HSE06 single point (10 atoms, 4×4×4 k-mesh): 2.8 min on 16 vCPUs (AMD EPYC).", "Our DFT code, r²SCAN single point with band energies (10 atoms, 4×4×4 k-mesh, bands at 4 k-points): 24 s on 4 vCPUs (AMD EPYC).", "Our DFT code, r²SCAN DFPT Γ-point phonons, permittivity and Born charges with their ground state (10 atoms, 100 k-points, further k-points of its own for the field's response): 2.2 min on 16 vCPUs (AMD EPYC).", "pydefect, finite-size charge corrections, 18 runs: 2 to 3 s each on 4 vCPUs, summing to 47 s.", "Its runs, timed or not, include those on the perfect crystal, and the semilocal search for the defect's structures."]}}